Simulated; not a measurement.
{"material": "amorphous SiO₂/largely crystalline HfO₂ with an oxide layer of 50% La and 50% Pr", "family": "dipole layers between amorphous silica and largely crystalline hafnia", "design": {"dopant": "Pr", "codopant": "La", "share": 50}, "added_cations_1e14_per_cm2": {"La": 3.63, "Pr": 3.63}, "method": "Learned potentials made this structure. NEP89 quenched the two films, and PET-MAD relaxed them, and then, with every mass set to 25 u, melted the middle of the stack at 5000 K, held it at 3200 K for 4.5 ps, cooled it to 1400 K in 9 ps and then to 100 K, and relaxed it. r²SCAN in our DFT code at 500 eV (PAW, Γ point, dipole correction) then relaxed it for up to 12 steps, towards 0.12 eV/Å. Atoms tagged 0 stayed where the potentials put them, and those tagged 2 moved as one body. The undoped stacks' and crystalline oxides' values were calculated beforehand in our DFT code, with the same PAW files. A threshold shift is the vacuum step of a blank, which is the same stack with a layer of HfO₂, less this stack's. The learned potential is poor for open 4f shells, so it melted La in place of Pr, and only the DFT relaxation tells the two apart. There Pr is trivalent, with its 4f electrons held in the core, so their levels are left out of the gap.", "check_against_measurements": "This method missed its check: for six elements, differences between mean shifts were 0.32 V off, where 0.25 was allowed and predicting no change gives 0.44. That supports a large change's direction, and not its size. The other quantities are unchecked. No measured shift was compared for Pr.", "limits": "There is no silicon channel, gate metal or fixed charge, and the layer was put at the interface by hand. The potentials have no explicit long-range electrostatics. PET-MAD's energies favour large dipoles more than r²SCAN's do, so it probably exaggerates differences between layers. The slab's free faces can set its gap. The melt's height is fixed by an assumed volume for each oxide, which the added thickness mostly repeats.", "note": "This is one small glass. Its step scatters from glass to glass by 0.6 to 1.2 V, depending on the layer, so only the mean of many is a prediction. A state's shares are as our DFT code divides it among the atoms, and another division would give other shares.", "caution": "Some of these results are doubtful; see the notes after them.", "zero_of_the_shifts": "The blank only adds HfO₂ to HfO₂, which should shift nothing, yet its vacuum step lies 0.26 ± 0.05 V from that of the stack with no layer, for an unknown cause. So the zero of these shifts is unsure by about that much, and those from the blank were mostly more negative than the measured ones.", "threshold_shift_of_all_cells_V": {"mean": -0.665, "standard_error": 0.074, "cells": 126, "mean_from_the_stack_with_no_layer": -0.4}, "r2SCAN": {"vacuum_step_hafnia_less_silica_eV": -0.427, "slab_gap_eV": 2.791, "highest_filled_state_shares": {"O": 0.93, "Si": 0.07, "Hf": 0.0, "La": 0.0, "Pr": 0.0}, "lowest_empty_state_shares": {"O": 0.54, "Si": 0.12, "Hf": 0.01, "La": 0.22, "Pr": 0.12}, "threshold_shift_V": -0.589, "largest_force_left_eV_per_angstrom": 0.062, "dopants": {"La": {"effective_coordination_number": 5.34, "oxygen_bond_angstrom": 2.424, "share_of_its_oxygens_on_Si": 0.44, "share_of_its_oxygens_on_Hf": 0.39}, "Pr": {"effective_coordination_number": 5.27, "oxygen_bond_angstrom": 2.398, "share_of_its_oxygens_on_Si": 0.24, "share_of_its_oxygens_on_Hf": 0.53}}, "Si_O_Si_bridges": 42, "oxygens_on_one_Si": 11, "O_O_bonds": 0}, "structure_from_the_learned_potentials": {"cell_angstrom": [10.5, 10.5, 30.0], "elements": "O Si O O O Si Si Si Si O O Si O O O O Si O O O O O O Si O Si O O O O O Si O O O O Si O O Si O O Si O Si Si O O O Si Si Si Si O Si Si O Si O O O Si Si O O O O O O O O O O Hf O O O Hf Hf Hf O O O Hf O O O O Hf Hf Hf Hf O Hf Hf O O O O O Hf Hf O O O Hf Hf Hf O O O O O O O Hf O O O O O O O Hf O O Hf Hf Hf O O Hf O O O O Hf O O O O O O Hf O La O O La Pr O Pr O O O Pr O La La O O O Pr O", "tags": "10011101111111000001100011010111011110101011100001010001110100000111000122221112212121111111212211222121222122221112111221121212211122112211221211111111111111111111", "positions_angstrom": [[7.627, 9.337, 12.599], [4.524, 10.298, 6.025], [1.972, 4.996, 6.571], [3.071, 0.315, 9.63], [2.184, 2.486, 10.991], [3.428, 1.525, 10.58], [3.104, 3.962, 7.142], [10.481, 6.012, 12.061], [8.849, 10.295, 13.075], [1.013, 8.648, 10.364], [6.09, 7.085, 12.332], [1.076, 8.811, 11.971], [10.275, 9.636, 12.523], [5.187, 9.2, 10.004], [4.598, 0.019, 7.663], [3.506, 0.895, 5.362], [0.924, 6.164, 7.037], [7.426, 4.479, 6.418], [9.435, 8.549, 8.735], [10.094, 2.611, 10.669], [9.048, 0.203, 14.583], [1.912, 10.171, 6.967], [0.801, 6.593, 8.606], [9.848, 1.529, 6.37], [6.386, 10.466, 16.383], [6.697, 1.54, 16.672], [3.828, 8.836, 5.801], [8.535, 1.253, 12.29], [4.62, 3.964, 6.474], [6.938, 2.368, 15.264], [0.561, 2.742, 13.119], [10.499, 7.624, 9.575], [3.237, 8.404, 8.32], [5.025, 9.279, 13.259], [6.332, 4.439, 12.947], [9.951, 3.08, 15.757], [3.794, 10.298, 13.032], [7.57, 10.186, 7.619], [5.626, 1.072, 20.034], [2.565, 8.672, 6.845], [7.524, 2.7, 10.361], [9.697, 3.078, 6.776], [6.42, 8.418, 13.223], [0.933, 4.792, 11.477], [6.112, 5.573, 11.845], [2.15, 1.126, 6.245], [9.974, 0.565, 7.683], [9.91, 5.659, 6.653], [6.497, 2.114, 7.006], [4.491, 4.196, 9.644], [7.138, 0.727, 6.435], [8.771, 1.697, 10.745], [8.919, 4.444, 7.124], [8.658, 4.427, 8.743], [4.135, 9.626, 8.948], [7.47, 4.17, 9.724], [2.429, 9.498, 12.556], [0.846, 3.163, 11.604], [6.092, 4.233, 8.621], [4.15, 1.01, 11.959], [2.488, 2.455, 7.141], [8.942, 10.105, 8.501], [6.124, 3.7, 7.077], [1.508, 7.546, 6.363], [8.492, 1.073, 5.59], [7.282, 5.38, 10.71], [8.758, 0.33, 9.93], [9.8, 6.728, 10.735], [3.309, 4.565, 8.607], [6.03, 0.002, 5.489], [0.724, 1.404, 5.512], [4.511, 2.637, 9.989], [3.527, 2.699, 22.82], [5.277, 3.816, 23.101], [0.03, 5.226, 22.619], [5.27, 5.187, 24.57], [3.635, 4.21, 18.833], [6.986, 10.153, 20.457], [6.927, 5.369, 20.536], [7.03, 1.233, 24.211], [7.028, 10.476, 22.629], [4.876, 8.009, 16.56], [1.776, 10.436, 24.583], [5.07, 2.849, 19.243], [7.024, 7.95, 22.812], [5.257, 9.278, 21.053], [1.76, 9.642, 20.908], [1.643, 4.237, 17.14], [1.832, 8.135, 19.07], [3.717, 0.067, 20.507], [0.059, 5.517, 20.461], [1.761, 3.05, 18.785], [3.515, 5.227, 22.62], [8.733, 2.776, 19.414], [8.781, 3.814, 23.104], [8.774, 5.189, 24.571], [9.479, 5.429, 13.151], [5.217, 3.962, 21.005], [8.782, 10.437, 24.581], [5.278, 10.437, 24.584], [5.275, 9.067, 23.111], [3.513, 5.589, 20.404], [3.524, 10.475, 22.627], [0.156, 6.77, 18.693], [0.03, 2.7, 22.822], [3.521, 6.478, 24.205], [1.778, 3.817, 23.108], [10.362, 0.072, 20.539], [0.029, 10.477, 22.623], [0.023, 7.951, 22.815], [5.281, 2.38, 24.63], [1.77, 7.63, 24.634], [8.806, 4.018, 21.034], [1.711, 6.756, 20.744], [3.195, 6.71, 18.747], [3.529, 1.23, 24.211], [5.332, 2.158, 17.332], [7.849, 6.823, 17.501], [1.965, 8.258, 17.004], [1.78, 2.379, 24.638], [5.275, 7.627, 24.633], [8.618, 6.493, 20.261], [8.475, 1.139, 20.517], [7.022, 6.48, 24.2], [3.226, 1.873, 19.8], [7.02, 5.226, 22.615], [6.788, 8.421, 16.611], [8.775, 9.068, 23.107], [0.029, 1.228, 24.211], [7.22, 9.161, 18.738], [6.976, 3.866, 19.105], [8.918, 7.983, 18.784], [7.031, 2.701, 22.817], [8.771, 7.63, 24.632], [8.844, 9.161, 20.924], [1.691, 4.141, 20.761], [1.773, 9.068, 23.108], [3.523, 7.95, 22.821], [1.252, 10.406, 15.485], [3.652, 0.711, 14.37], [1.774, 5.188, 24.581], [8.779, 2.38, 24.638], [0.142, 1.692, 19.345], [0.023, 6.482, 24.204], [5.341, 6.454, 20.395], [0.312, 8.371, 15.129], [0.916, 7.304, 12.645], [0.997, 6.25, 15.517], [1.772, 2.594, 15.281], [5.049, 2.769, 13.945], [10.225, 4.133, 18.901], [3.15, 6.05, 16.548], [4.775, 5.178, 10.866], [8.002, 1.755, 17.678], [9.192, 8.831, 16.768], [9.986, 5.256, 16.794], [6.969, 7.978, 14.666], [10.066, 0.563, 16.894], [8.788, 3.238, 13.891], [3.609, 3.989, 14.918], [3.351, 9.554, 18.889], [1.966, 1.605, 17.374], [3.479, 10.04, 16.623], [0.024, 9.431, 18.91]]}, "structure_after_r2SCAN": {"cell_angstrom": [10.5, 10.5, 30.0], "elements": "O Si O O O Si Si Si Si O O Si O O O O Si O O O O O O Si O Si O O O O O Si O O O O Si O O Si O O Si O Si Si O O O Si Si Si Si O Si Si O Si O O O Si Si O O O O O O O O O O Hf O O O Hf Hf Hf O O O Hf O O O O Hf Hf Hf Hf O Hf Hf O O O O O Hf Hf O O O Hf Hf Hf O O O O O O O Hf O O O O O O O Hf O O Hf Hf Hf O O Hf O O O O Hf O O O O O O Hf O La O O La Pr O Pr O O O Pr O La La O O O Pr O", "tags": "10011101111111000001100011010111011110101011100001010001110100000111000122221112212121111111212211222121222122221112111221121212211122112211221211111111111111111111", "positions_angstrom": [[7.458, 9.183, 12.613], [4.524, 10.298, 6.025], [1.972, 4.996, 6.571], [3.033, 0.285, 9.633], [2.068, 2.416, 11.059], [3.33, 1.475, 10.631], [3.104, 3.962, 7.142], [10.304, 5.908, 12.041], [8.637, 10.196, 13.076], [0.918, 8.576, 10.45], [5.943, 6.946, 12.372], [0.891, 8.729, 12.058], [10.079, 9.566, 12.557], [5.203, 9.238, 9.988], [4.598, 0.019, 7.663], [3.506, 0.895, 5.362], [0.924, 6.164, 7.037], [7.426, 4.479, 6.418], [9.435, 8.549, 8.735], [9.982, 2.559, 10.705], [8.729, 0.103, 14.593], [1.912, 10.171, 6.967], [0.801, 6.593, 8.606], [9.848, 1.529, 6.37], [5.955, 10.218, 16.436], [6.216, 1.298, 16.71], [3.828, 8.836, 5.801], [8.347, 1.153, 12.27], [4.62, 3.964, 6.474], [6.485, 2.154, 15.316], [0.349, 2.656, 13.161], [10.45, 7.582, 9.586], [3.237, 8.404, 8.32], [4.834, 9.189, 13.241], [6.112, 4.266, 12.993], [9.483, 2.916, 15.766], [3.599, 10.216, 13.101], [7.57, 10.186, 7.619], [5.027, 0.722, 20.07], [2.565, 8.672, 6.845], [7.459, 2.62, 10.265], [9.697, 3.078, 6.776], [6.216, 8.311, 13.234], [0.836, 4.717, 11.535], [6.008, 5.433, 11.898], [2.15, 1.126, 6.245], [9.974, 0.565, 7.683], [9.91, 5.659, 6.653], [6.497, 2.114, 7.006], [4.454, 4.136, 9.654], [7.138, 0.727, 6.435], [8.672, 1.631, 10.751], [8.919, 4.444, 7.124], [8.658, 4.427, 8.743], [4.135, 9.626, 8.948], [7.462, 4.129, 9.718], [2.249, 9.42, 12.609], [0.716, 3.092, 11.667], [6.092, 4.233, 8.621], [3.977, 0.968, 12.058], [2.488, 2.455, 7.141], [8.942, 10.105, 8.501], [6.124, 3.7, 7.077], [1.508, 7.546, 6.363], [8.492, 1.073, 5.59], [7.226, 5.235, 10.808], [8.752, 0.274, 9.94], [9.713, 6.627, 10.672], [3.309, 4.565, 8.607], [6.03, 0.002, 5.489], [0.724, 1.404, 5.512], [4.411, 2.586, 10.015], [2.911, 2.356, 22.906], [4.661, 3.473, 23.188], [-0.586, 4.883, 22.706], [4.655, 4.844, 24.656], [3.075, 3.893, 18.936], [6.377, 9.808, 20.526], [6.353, 5.019, 20.634], [6.414, 0.89, 24.297], [6.412, 10.133, 22.715], [4.376, 7.745, 16.516], [1.16, 10.094, 24.669], [4.505, 2.526, 19.314], [6.409, 7.607, 22.898], [4.646, 8.952, 21.133], [1.165, 9.293, 20.997], [1.123, 3.982, 17.292], [1.274, 7.824, 19.167], [3.121, -0.244, 20.591], [-0.526, 5.201, 20.564], [1.196, 2.737, 18.904], [2.9, 4.884, 22.706], [8.162, 2.447, 19.5], [8.165, 3.472, 23.19], [8.158, 4.847, 24.657], [9.219, 5.288, 13.024], [4.636, 3.606, 21.093], [8.167, 10.094, 24.667], [4.662, 10.095, 24.67], [4.659, 8.725, 23.197], [2.943, 5.255, 20.508], [2.908, 10.132, 22.713], [-0.405, 6.468, 18.794], [-0.586, 2.357, 22.908], [2.905, 6.135, 24.291], [1.162, 3.474, 23.194], [9.759, -0.262, 20.623], [-0.587, 10.134, 22.709], [-0.592, 7.608, 22.901], [4.665, 2.037, 24.717], [1.154, 7.287, 24.721], [8.201, 3.682, 21.124], [1.12, 6.418, 20.847], [2.664, 6.427, 18.884], [2.913, 0.888, 24.297], [4.843, 1.88, 17.39], [7.375, 6.538, 17.484], [1.418, 7.926, 17.099], [1.164, 2.037, 24.724], [4.659, 7.284, 24.719], [8.026, 6.158, 20.305], [7.873, 0.795, 20.57], [6.406, 6.137, 24.286], [2.646, 1.57, 19.902], [6.404, 4.883, 22.702], [6.289, 8.189, 16.647], [8.16, 8.725, 23.193], [-0.586, 0.886, 24.297], [6.644, 8.83, 18.794], [6.397, 3.534, 19.195], [8.361, 7.683, 18.848], [6.416, 2.358, 22.903], [8.155, 7.287, 24.718], [8.239, 8.827, 21.002], [1.088, 3.804, 20.861], [1.157, 8.725, 23.194], [2.907, 7.608, 22.907], [0.849, 10.026, 15.536], [3.394, 0.579, 14.464], [1.158, 4.845, 24.668], [8.163, 2.038, 24.724], [-0.426, 1.372, 19.456], [-0.592, 6.139, 24.291], [4.77, 6.108, 20.527], [-0.216, 8.04, 15.188], [0.672, 7.212, 12.705], [0.463, 5.935, 15.581], [1.356, 2.495, 15.407], [4.667, 2.697, 14.053], [9.653, 3.81, 19.001], [2.621, 5.822, 16.655], [4.706, 5.108, 10.876], [7.527, 1.514, 17.709], [8.681, 8.602, 16.834], [9.454, 4.981, 16.961], [6.672, 7.865, 14.703], [9.602, 0.302, 16.937], [8.463, 3.119, 13.875], [3.188, 3.892, 15.104], [2.737, 9.302, 18.947], [1.403, 1.326, 17.439], [2.907, 9.746, 16.668], [-0.552, 9.122, 18.996]]}, "notes_on_the_results": {"known_limit": "Where our DFT code holds a lanthanide's 4f shell in the core, it uses pslibrary's PAW files with an added f projector. That projector was set by agreement with VASP, so a repeat in VASP isn't wholly independent. "}, "run_times": ["melt and quench of 2 cells with the learned potential PET-MAD, 64 runs (164 atoms): 2,612 to 6,873 s each on 4 vCPUs (AMD EPYC, Intel Xeon).", "r²SCAN relaxation in our DFT code, 126 runs (164 atoms): 172 to 1,145 s each on 16 vCPUs (AMD EPYC, Intel Xeon).", "HSE06 single point in our DFT code, 4 runs (164 atoms): 485 to 807 s each on 16 vCPUs (AMD EPYC, Intel Xeon)."]}